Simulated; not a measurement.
{"formula": "Ho2Pd2In", "space_group": "P4/mbm", "property": "surface energy and work function", "of": {"face": "(1 1 0)", "termination": "half a plane of In, with Ho at 0.83 Å beneath it as cut"}, "method": {"name": "r²SCAN on a slab", "program": "our DFT code", "known_error": "In our r²SCAN tests, work functions were 0.2 eV too low on average and up to 0.7 (37 faces of 16 crystals), and five elements' mean surface energies within 21% of measurement; compounds' are untested."}, "notes": ["The surface stress is rough: in our test on one face of a metal, it went from 0.8 to 1.9 N/m with the mesh and the thickness.", "The cut leaves half of one plane on each side, and a face that ends in a whole plane can have very different values.", "The cut breaks 20.2 Ho–In (3.37 Å), 10.1 Ho–Pd (2.82 Å) and 10.1 Pd–In (3.02 Å) bonds per nm², for the two new faces together.", "The slab is bare and stoichiometric. A learned potential (PET-OMat) chose its cut and starting positions, from which r²SCAN relaxed it. A reconstruction may have been missed, and no other thickness was tried.", "The remaining notes are on the crystal's structure and ground state.", "Ho is calculated as trivalent, with its 4f electrons held in the core, so their moment and levels are left out. Its PAW file is pslibrary's, regenerated with an added f projector that was set by agreement with VASP."], "caution": "The crystal's structure or ground state is in some doubt; see the notes after the results.", "structure": {"cell": {"a": 7.675, "c": 3.642}, "sites": [["Ho", "4g", 0.1736, 0.6736, 0], ["Pd", "4h", 0.372, 0.872, 0.5], ["In", "2b", 0, 0, 0.5]], "relaxed_in": "r²SCAN", "starting_structure": "a calculated one from the Materials Project", "slab": {"atoms": 30, "thickness_A": 16.3, "surface_cell": {"a": 3.64, "b": 10.85, "gamma": 90.0}}}, "values": {"surface_energy_J_per_m2": 1.4, "work_function_eV": 3.88, "tensile_surface_stress_averaged_over_directions_N_per_m": 1.1, "outer_atoms_move_out_from_slab_middle_A": {"In": -0.15}}, "ground_state": {"method": "r²SCAN", "program": "our DFT code", "energy_above_hull_meV_per_atom": 0, "magnetic_order_without_4f_moments": "none"}, "notes_on_the_results": {"notes": ["Another cut of this face gives 1.35 J/m², as the mean of its two sides.", "Another cut of this face gives 1.37 J/m², as the mean of its two sides.", "The remaining notes are on the crystal's structure and ground state.", "Learned potentials relaxed some other structures of this formula and put them higher, and DFT didn't calculate them, so one may still be lower."]}, "run_times": {"this_property": ["The learned potential PET-OMat, first guess at the structure, which DFT may not use (10 atoms): 7 s on 4 vCPUs (Intel Xeon).", "The learned potential PET-OMat, screening and relaxations of candidate slabs, 3 runs (at most 112 atoms): from 27 s (1 face) to 4.1 min (10 faces) on 16 vCPUs (AMD EPYC), summing to 5.2 min.", "Our DFT code, r²SCAN relaxation in a fixed cell, 5 runs (cell with vacuum): from 59 s (20 atoms, 50 k-points, 4 steps) to 6.1 min (60 atoms, 20 k-points, 5 steps) on 16 vCPUs, summing to 12 min.", "Our DFT code, r²SCAN relaxation in a fixed cell (40 atoms, 30 k-points, cell with vacuum, 4 steps): 6 s on one H100 GPU.", "Our DFT code, r²SCAN single point, 2 runs: 75 s (10 atoms, 1,200 k-points) and 4.1 min (40 atoms, 48 k-points, cell with vacuum) on 4 vCPUs (AMD EPYC).", "Our DFT code, r²SCAN single point, 7 runs: from 27 s (10 atoms, 1,080 k-points) to 7.4 min (60 atoms, 45 k-points, cell with vacuum) on 16 vCPUs (Intel Xeon), summing to 15 min.", "Our DFT code, r²SCAN single point, 2 runs: 4 s (20 atoms, 540 k-points) and 6 s (40 atoms, 60 k-points, cell with vacuum) on one H100 GPU.", "Together these used 8.9 vCPU-hours and 15 s of an H100.", "These runs were for 6 cuts of its faces together."]}}